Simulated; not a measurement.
{"formula": "Tl2Zr3S6", "space_group": "C2/m", "property": "relaxed structure and formation energy", "method": {"name": "r²SCAN", "program": "our DFT code", "known_error": "On compounds other than oxides and halides in our tests, it missed measured formation enthalpies by 0.06 eV per atom and volumes by 1.6% on average. Its competing phases and elements may have used any of our builds. Put on one zero, their energies agreed within 0.13 meV per atom in nine of ten, but about one magnetic run in fifty ended in another state."}, "notes": ["A learned potential took the relaxation's first steps, and DFT finished it. No distortion of lower symmetry was looked for, except any that an order of spins or orbitals brings, so the crystal may be unstable against one.", "The values with spin–orbit coupling rest on a further run, with no atom moved. All the others leave it out. In our tests on six compounds, our DFT code and VASP differed by 0.01 eV per atom on average in the coupling's effect on the formation energy.", "The hull is built from a list of measured and predicted phases of these elements, in the same method. Most of those were relaxed by a learned potential and then loosely by DFT, which in a few left the potential's cell as it was.", "In our tests the cohesive energies of 22 transition metals missed by 0.4 eV per atom on average, and a compound carries its elements' errors in proportion.", "Without spin–orbit coupling, which lowers free atoms of Tl, Pb, Bi and Po, the cohesive energy is too high.", "The states at the Fermi level are averaged over about 0.1 eV.", "A label such as Zr1 counts that element's sites, in the structure's order.", "The formation energy is relative to hcp Tl, ω-Zr (lower in r²SCAN than its usual form) and orthorhombic S₈.", "Our list of phases has no other structure of this formula, so none was compared."], "values": {"formation_energy_eV_per_atom": -1.493, "energy_above_hull_meV_per_atom": 14, "cohesive_energy_eV_per_atom": 5.04, "band_gap_eV": 0.0, "states_at_fermi_level_per_eV_per_atom": 0.38, "unenhanced_sommerfeld_coefficient_mJ_per_K2_per_mol_of_atoms": 0.9, "density_g_per_cm3": 5.36, "volume_Å3_per_atom": 24.64, "magnetic_order": "none", "formation_energy_with_spin_orbit_eV_per_atom": -1.466, "band_gap_with_spin_orbit_eV": 0.0, "states_at_fermi_level_with_spin_orbit_per_eV_per_atom": 0.39, "dimensions_of_bonding": 3, "is_polar": false, "nearest_neighbours_Å": {"Zr–S": 2.59, "Tl–S": 3.19}, "neighbours": {"Tl": "6 S at 3.19 Å and 3 Tl (1 at 3.65 and 2 at 3.66 Å)", "Zr1": "6 S (2 at 2.59 and 4 at 2.60 Å) [ZrS₆ octahedron]", "Zr2": "6 S (2 at 2.59 and 4 at 2.60 Å) [ZrS₆ octahedron]", "S1": "3 Zr (1 at 2.59 and 2 at 2.60 Å) and 2 Tl at 3.19 Å", "S2": "3 Zr (1 at 2.59 and 2 at 2.60 Å) and 2 Tl at 3.19 Å"}, "shortest_distances_of_other_pairs_Å": {"Zr–Zr": 3.65}, "lowest_mixture_of_other_formulas": [{"formula": "TlZr2S4", "space_group": "C2/m", "share_of_atoms": 0.636, "formation_energy_eV_per_atom": -1.578, "structure_is_from": "Alexandria"}, {"formula": "TlZrS2", "space_group": "P-3m1", "share_of_atoms": 0.364, "formation_energy_eV_per_atom": -1.386, "structure_is_from": "Alexandria"}], "energy_above_that_mixture_meV_per_atom": 14}, "structure": {"cell": {"a": 6.335, "b": 10.97, "c": 8.081, "beta": 105.14}, "sites": [["Tl", "4g", 0, 0.1665, 0], ["Zr", "2c", 0, 0, 0.5], ["Zr", "4h", 0, 0.3326, 0.5], ["S", "4i", 0.2686, 0, 0.3064], ["S", "8j", 0.2314, 0.1668, 0.6943]], "relaxed_in": "r²SCAN", "before_relaxation": {"source": "a calculated one from the Alexandria database", "space_group": "C2/m", "cell": {"a": 6.337, "b": 10.979, "c": 8.137, "beta": 105.1}, "sites": [["Tl", "4g", 0, 0.1665, 0], ["Zr", "2c", 0, 0, 0.5], ["Zr", "4h", 0, 0.3327, 0.5], ["S", "4i", 0.2677, 0, 0.3049], ["S", "8j", 0.2316, 0.1669, 0.6951]]}}, "notes_on_the_results": {"notes": ["Through its 6 S, Tl shares edges with 3 Tl and 6 Zr, and corners with 6 Zr. Through its 6 S, each Zr shares edges with 4 Tl and 6 Zr, and corners with 4 Tl.", "The relaxed crystal is itself among the listed phases, one from Alexandria.", "No lower state came from starting with parallel or opposed spins."]}, "run_times": {"relaxation_and_ground_state": ["The learned potential PET-MAD, first guess at the structure, which DFT may not use (11 atoms): 10 s on 4 vCPUs (Intel Xeon).", "Our DFT code, r²SCAN single point, 12 runs: from 7 s (11 atoms, 144 k-points, light settings) to 30 s (22 atoms, 72 k-points, spin-polarised, light settings) on 4 vCPUs, summing to 3.6 min.", "Our DFT code, r²SCAN relaxation, 2 runs (11 atoms): 20 s (180 k-points, 5 steps) and 49 s (384 k-points, 3 steps) on 4 vCPUs.", "Our DFT code, r²SCAN single point with band energies (11 atoms, 180 k-points, bands at 243 k-points): 25 s on 4 vCPUs (Intel Xeon 6975P-C).", "Our DFT code, r²SCAN single point with density of states (11 atoms, 81 k-points, 648-point k-mesh for the density of states): 20 s on 4 vCPUs (AMD EPYC 9R45).", "Our DFT code, r²SCAN+SOC single point with density of states (11 atoms, 81 k-points, 648-point k-mesh for the density of states): 43 s on 16 vCPUs (AMD EPYC).", "Together these used 34 vCPU-minutes."]}}